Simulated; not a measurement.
{"material": "amorphous Al₃₅Hf₂₄Si₂₄Zr₁₇ oxynitride with 9% N", "nominal_atomic_percent": {"Al": 12.74, "Hf": 8.74, "N": 5.72, "O": 57.87, "Si": 8.74, "Zr": 6.19}, "how_its_cells_were_made": "The learned potential PET-MAD-S 1.6 cooled 6 melts of about 99 atoms (starting temperature 4000 to 4400 K) at 87 to 96 K/ps, with its pressure corrected to DFT's, to 45% of their starting temperature, and then to 300 K in a few ps. VASP, in r²SCAN+rVV10 without spin, then relaxed each glass's atoms and volume at 0 K. Springs kept the hot anions from pairing. So fast a quench leaves more disorder than a real glass has, and the composition may really crystallise or unmix.", "cell": "Number 6 of 6. One cell's values scatter about the glass's.", "atoms_in_the_cell": {"Al": 14, "Hf": 9, "N": 6, "O": 60, "Si": 9, "Zr": 6}, "structure": {"method": "A learned potential's quench, last relaxed in r²SCAN+rVV10 by our DFT code.", "cubic_cell_side_angstrom": 10.705, "positions_angstrom": {"Al": [[7.04, 6.64, 4.33], [5.46, 0.93, 1.03], [5.71, 4.05, 7.32], [9.48, 1.37, 3.01], [7.71, 1.5, 10.29], [3.08, 0.02, 2.49], [4.29, 5.28, 1.53], [2.99, 9.49, 9.92], [1.55, 2.2, 3.23], [5.78, 7.92, 6.58], [0.54, 9.4, 3.44], [3.22, 6.22, 10.1], [5.06, 2.03, 8.91], [1.11, 5.24, 1.34]], "Hf": [[10.44, 10.65, 10.34], [8.53, 9.54, 4.83], [8.82, 3.77, 7.9], [6.57, 5.67, 9.54], [4.16, 10.27, 7.26], [9.48, 4.07, 4.53], [8.46, 7.04, 7.43], [3.65, 7.59, 4.41], [7.08, 1.58, 5.53]], "N": [[4.34, 9.29, 3.34], [0.16, 7.17, 7.49], [8.72, 0.35, 6.13], [6.39, 7.26, 8.26], [3.58, 1.44, 7.93], [4.72, 1.09, 2.78]], "O": [[5.82, 2.99, 4.32], [7.18, 7.5, 2.77], [6.14, 9.67, 7.19], [9.3, 5.72, 5.95], [6.71, 7.65, 0.15], [4.27, 6.69, 2.56], [0.5, 4.94, 4.5], [1.88, 2.8, 9.89], [0.18, 9.7, 6.81], [10.03, 8.26, 4.42], [6.14, 2.39, 7.07], [6.37, 0.91, 9.35], [9.14, 3.88, 2.27], [7.65, 5.04, 3.94], [4.87, 5.8, 10.63], [10.62, 2.31, 3.92], [7.25, 5.37, 1.06], [2.33, 3.91, 6.74], [0.63, 1.51, 6.42], [10.57, 4.47, 0.17], [8.04, 2.15, 3.66], [8.41, 2.88, 9.56], [1.63, 0.17, 3.49], [9.16, 7.38, 0.94], [1.75, 8.18, 4.13], [9.63, 10.4, 3.33], [1.0, 3.61, 2.1], [5.49, 6.79, 5.08], [2.49, 6.38, 5.85], [4.12, 8.54, 6.14], [4.9, 0.52, 5.42], [4.6, 9.7, 9.17], [0.41, 9.08, 1.58], [1.88, 0.27, 10.14], [2.32, 9.12, 8.2], [6.86, 10.46, 4.14], [7.2, 4.95, 7.52], [4.25, 1.71, 10.63], [8.48, 10.62, 10.44], [3.36, 7.86, 10.57], [8.49, 8.82, 8.26], [10.02, 1.7, 1.21], [3.0, 2.87, 3.97], [3.44, 9.92, 0.99], [0.15, 8.99, 9.49], [10.28, 0.89, 8.58], [0.46, 6.49, 2.39], [0.88, 6.78, 0.01], [2.73, 5.17, 0.77], [4.9, 3.81, 2.23], [7.58, 7.83, 5.64], [0.07, 4.02, 8.09], [6.05, 9.99, 0.89], [8.6, 3.01, 6.06], [5.5, 3.8, 9.09], [2.48, 5.79, 8.56], [6.88, 2.07, 1.08], [2.33, 1.56, 1.64], [4.55, 5.24, 6.96], [8.87, 5.76, 9.05]], "Si": [[4.48, 2.68, 3.45], [7.65, 6.97, 1.31], [5.22, 10.58, 3.97], [2.97, 5.33, 7.0], [2.6, 1.66, 0.03], [10.22, 0.49, 6.95], [0.74, 8.71, 7.98], [0.04, 7.54, 1.23], [10.3, 3.33, 1.28]], "Zr": [[1.78, 2.38, 7.82], [6.79, 9.37, 9.2], [0.46, 6.72, 5.27], [4.84, 8.46, 1.34], [0.24, 5.74, 9.04], [7.07, 3.63, 2.51]]}}, "density": {"method": "The volume that VASP's r²SCAN+rVV10 gave after the learned potential's quench.", "known_error": "It was 4% from the measured density (root mean square) in 45 oxide glasses and dense films.", "g_per_cm3": 5.18}, "thermal_conductivity": {"method": "Calculated by the harmonic theory of Allen and Feldman, in r²SCAN+rVV10 without spin, by our plane-wave PAW DFT code. That relaxed the cell's atoms again at its volume, to 0.003 eV/Å, and found its force constants by perturbation theory, at 500 eV and Γ. They were interpolated to 4×4×4 wavevectors, with the long-ranged forces of the Born charges. A mode's diffusivity sums its couplings to the others by the heat flux, and we gave that sum's delta function a Gaussian's standard deviation of 1.3 meV, which is four spacings of the lower half of the modes. The modes have Bose–Einstein statistics, and the structure is frozen at every temperature. Anharmonicity, the long free paths of sound waves, any electrons' heat and a film's interfaces are left out.", "known_error": "It usually reads low, and it failed its check on films. For about 55 bulk oxide glasses at room temperature, it gave a median 0.8 of the measured value, and 0.65 to 1.1 for eight in ten. About a quarter of those were measured as diffusivities, which we multiplied by our own heat capacities. For 19 oxide and nitride films the median was 0.8 too, but that range was 0.5 to 1.6, and it predicted the changes between one laboratory's films no better than assuming none. In–Zn and In–Ga–Zn oxides read 0.45 to 0.75, and no oxide of Hf or Zr could be checked. Other temperatures are nearly unchecked, and the cold values can be much lower still, as Si₃N₄'s was at 100 K.", "at_300_k_w_per_m_k": 0.862, "along_x_y_and_z_at_300_k_w_per_m_k": [0.947, 0.885, 0.755], "by_temperature_w_per_m_k": {"100 K": 0.396, "150 K": 0.567, "200 K": 0.696, "250 K": 0.791, "300 K": 0.862, "400 K": 0.955, "500 K": 1.01, "600 K": 1.04}}, "dielectric_response": {"method": "Perturbation theory in r²SCAN+rVV10 by our DFT code, on a shifted 2×2×2 mesh, with the ions' part from the harmonic modes at Γ. One soft mode can dominate that part in a cell.", "known_error": "These weren't themselves checked against measurements. In 356 oxide cells both constants were a median 2% above those of a method in VASP, whose static constant erred by about 25% against measured oxides. That one was 1.6 to 1.8 times too high for five of nine films with much La or Zr, and only 0.4 to 0.6 of the four highest measured constants, those of Nb₂O₅, SrTa₂O₆, LaLuO₃ and a bismuth borate.", "electronic_dielectric_constant": 3.63, "static_dielectric_constant": 12.9, "mean_born_charges_e": {"Al": 2.93, "Hf": 4.6, "N": -2.57, "O": -2.09, "Si": 3.36, "Zr": 4.72}}, "run_times": ["r²SCAN+rVV10 relaxation, perturbation theory with a field and Allen–Feldman sums in our DFT code (104 atoms): 499 s on 16 vCPUs (AMD EPYC)."]}